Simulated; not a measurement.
{"formula": "HoRh", "space_group": "Pm-3m", "property": "relaxed structure and ground state", "method": {"name": "rev-vdW-DF2", "program": "VASP 6.6.1", "in_general": "The crystal is relaxed with density functional theory in VASP, a plane-wave PAW code, using rev-vdW-DF2, a nonlocal van der Waals functional, with spin. DFT starts from a learned potential's guess (PET-MAD or PET-OMat) where that lies near the starting structure, and from the starting structure too where the guess goes far. A few collinear magnetic orders are tried wherever a moment survives, and the relaxation keeps the starting symmetry unless such an order lowers it. All this is at 0 K, for perfectly ordered crystals, without zero-point energy, spin–orbit coupling or a Hubbard U. VASP gives the energies, forces and stresses, and our own optimiser moves the atoms and the cell, with the stress corrected for the finite cutoff.", "caveats": ["Holding 4f in the core can leave false steps in formation energy against La and Lu, which keep it in the valence. We haven't measured them in rev-vdW-DF2. A frozen 4f shell overstates the lanthanides' contraction. In our r²SCAN tests against measured cells, insulators' volumes were typically 2% too large with Pr or Nd and 1 to 2% too small with Dy to Tm, against 0.5% too large with Y, La or Lu.", "Our PAW files hold the 4f electrons of Ho in the core, as those of a trivalent ion, so its 4f moments and levels are left out unless a method treats that shell by name."]}, "notes": ["Ho is calculated as trivalent, with its 4f electrons held in the core, so their moment and levels are left out.", "Holding 4f in the core can leave false steps in formation energy against La and Lu, which keep it in the valence. We haven't measured them in rev-vdW-DF2. A frozen 4f shell overstates the lanthanides' contraction. In our r²SCAN tests against measured cells, insulators' volumes were typically 2% too large with Pr or Nd and 1 to 2% too small with Dy to Tm, against 0.5% too large with Y, La or Lu."], "structure": {"cell": {"a": 3.38}, "sites": [["Ho", "1a", 0, 0, 0], ["Rh", "1b", 0.5, 0.5, 0.5]], "relaxed_in": "rev-vdW-DF2", "starting_structure": "a measured one from the Crystallography Open Database", "before_relaxation": {"space_group": "Pm-3m", "cell": {"a": 3.377}, "sites": [["Ho", "1a", 0, 0, 0], ["Rh", "1b", 0.5, 0.5, 0.5]]}}, "values": {"volume_Å3_per_atom": 19.3, "density_g_per_cm3": 11.52, "formation_energy_eV_per_atom": -0.923, "band_gap_eV": 0.0, "magnetic_order_without_4f_moments": "none"}, "measured": ["Measured at an unlisted temperature: a = 3.377 Å (Chamard-Bois et al., Solid State Communications 10, 685, 1972; COD 1523385). The relaxed volume is 0.3% larger."], "notes_on_the_results": {"notes": ["Relaxed HoRh: space group Pm-3m, 2 atoms in the primitive cell, 19.30 Å³ per atom, 11.52 g/cm³", "Neighbours: Ho has 8 Rh at 2.93 Å and 6 Ho at 3.38 Å. Rh has 8 Ho at 2.93 Å and 6 Rh at 3.38 Å.", "Formation energy: −0.923 eV per atom, from hcp Ho (space group P6_3/mmc) and fcc Rh (space group Fm-3m).", "Magnetism: no moments. No lower state came from starting with parallel spins. Ho's 4f moment is left out, since its 4f electrons are held in the core.", "Band gap (rev-vdW-DF2): none, so it is a metal. The density of states at the Fermi level, averaged over about 0.1 eV, is 0.46 per eV per atom."]}, "run_times": {"this_calculation": ["VASP, rev-vdW-DF2 single point, 3 runs (2 atoms, light settings): from 12 s (11×11×11 k-mesh) to 44 s (108 k-points, spin-polarised) on 16 vCPUs, summing to 84 s.", "The learned potential PET-OMat, finite-difference Hessian to precondition DFT's relaxation, 2 runs (2 atoms): 8 s each on 4 vCPUs (AMD EPYC).", "VASP, rev-vdW-DF2 relaxation, 2 runs (2 atoms, 3 steps): 46 s (1,372 k-points) and 83 s (2,916 k-points) on 16 vCPUs.", "VASP, rev-vdW-DF2 single point with band energies (2 atoms, 1,024 k-points, bands at 118 k-points): 24 s on 16 vCPUs (Intel Xeon).", "Together these used 64 vCPU-minutes."]}}